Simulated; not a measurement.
{"film": "amorphous In–Ga–Zn oxide (In:Ga:Zn = 10:1:1)", "defect": "one added H", "series": "Added H atoms in amorphous In–Ga–Zn oxide (In:Ga:Zn = 10:1:1), from site to site", "method": "Plane-wave PAW DFT in our DFT code, at the one k-point (¼, ¼, ¼) and at the film's own fixed lattice. r²SCAN found the structures, with the middle of a smooth cutoff at 330 eV in the searches and then at 540 eV. HSE06, DD-PBE0 and HISS are single points at those structures, at 510 eV. DD-PBE0 has 1/ε∞ = 0.25 of exact exchange, by the film's calculated ε∞, and HISS is a double range-separated hybrid. An even number of electrons was relaxed without spin, and then tested for a lower magnetic state in r²SCAN, but in the hybrids only at saddles with a narrow gap. \"HSE06, relaxed\" is no single point, but has each structure converged again in HSE06. At each charge DFT relaxed starting structures about the site, and for a full shell that stayed there a learned potential proposed more. The lowest form at the site was taken, which needn't be the lowest in the cell. Where hops were searched, it then settled, step by step, into any lower minimum that it reaches with its electrons kept, either over less than 0.2 eV or, if that minimum is no hop away, by a way no higher than its lowest hop. Values are for the settled form unless they say otherwise. H was searched throughout one sphere, of radius 3.5 Å about an O, so its forms lie at different places. At +1 it's a hydroxyl. At −1 it was searched as H⁻ on metal, and separately as a hydroxyl beside two electrons that metals trap within 4.2 Å of the H, and a level takes the lower of those in each method unless it says otherwise. That second search mostly began by drawing two metals together as the O between them made way. It had no learned potential, hops or settling, so how fast its form arises is unknown, and charge 0 wasn't started from it. A hop moves an O or H by over 1.5 Å to another site, or changes what an H is bonded to. It keeps any trapped electrons at every minimum and saddle on its way, and in r²SCAN has a barrier back of at least 0.15 eV. Its barrier is r²SCAN's highest saddle over the start, with no zero-point energy or correction for images. Where it has several, those within 0.1 eV of that one were tested too, and some lower ones, as where its prefactor is large. Its rate adds the waiting time over any of them that lengthens the wait by a quarter or more in some method. An untested one may still be the slowest. A rate is along that one way, and counts no time in any minimum but the start. A hop's end may fall further. A single hop may be undone, so these aren't the activation energies of diffusion. Climbing-image nudged elastic bands (NEBs) ran towards the likeliest neighbouring minima. A saddle was sought at each hump, and any that converged was relaxed down both sides, until saddles, or NEBs with no hump, joined the two ends, or a few rounds had run. The lowest hops found are given, with each sort of end in turn. Rates are from harmonic transition-state theory with quantum modes and no thermal expansion, times Skodje and Truhlar's tunnelling factor for a parabolic barrier. A prefactor is one saddle's rate divided by exp(−barrier/kT), so it includes the zero-point energy, which the barrier leaves out. Every method's rate has r²SCAN's prefactor, in which any other mode within 15 cm⁻¹ of zero counts as 15. The modes are the whole cell's, at the lower cutoff. Structures and charges are r²SCAN's. In, Ga and Zn count as bonded to O within 2.65, 2.35 and 2.5 Å, and to H within 2.45, 2.2 and 2.25. A bond to O is broken or made if it passes that by 0.15 Å on both sides. Coordinates are in Å from the O, the vacant site, the H or the middle of two H.", "film's_making": "The film is modelled by 7 cubic, periodic and stoichiometric cells of 177 atoms, with no surface and no hydrogen of their own. A learned potential cooled each from a melt, at 30 K/ps from 1,900 to 700 K, at no pressure. Most compositions were cooled more slowly, but those like this one then tend to crystallise. 1 more of this film's cells was dropped for beginning to crystallise. r²SCAN relaxed the cells to zero pressure, though a cube keeps a shear stress of about 1 GPa, and aged them: it put a vacancy (neutral, and +2) or a proton at each O, or a hydride beside each metal atom, relaxed, undid that and relaxed again, and kept any form that was over 0.04 eV lower with no O–O or metal–metal bond. A wider search can still find lower ones. A sputtered or ALD film isn't made so, and its structure may differ.", "known_errors": "At 34 sites r²SCAN's search was repeated with twice the effort and another seed. Of their 50 lowest barriers, 37 stayed within 0.05 eV. The rest moved by a median of 24%, and three several-fold, mostly as the defect began in another form. At the full cutoff and with opposite finite differences, 12 hops' r²SCAN prefactors moved by 0.08 of a decade (root mean square; 20%), but the harmonic approximation itself wasn't tested. Converged again in cells eight times as large, in r²SCAN at the lower cutoff, 61 barriers moved by 0.10 eV (root mean square; 12% of their mean), and most where the defect rearranges the film widely. Nine more had saddles whose filled level lay over r²SCAN's conduction edge or within 0.3 eV of it, and at least four of those ionised. Even with their electrons kept at the defect, the nine fell by 25% on average (17% in HSE06 at those structures), and two by over 75%. At the same structures, 31 r²SCAN barriers differed in VASP by 0.05 eV (root mean square; 6%). Against the RPA at the same structures, 36 barriers of defects with H were on average 12% lower in r²SCAN, and 7 to 8% in HSE06 and DD-PBE0, while HISS's scattered by 12%. For 24 of bare vacancies, the root mean square difference was 5% in HSE06 and DD-PBE0, 10% in r²SCAN and 14% in HISS. ", "lab_check": "We found no measurement of single hops in a film, or of H⁻'s, so only H⁺'s long-range diffusion was tested. For H⁺ in crystalline In₂O₃, HSE06's diffusivity at 450 °C was 6 times the measured one, within our bar of 30 times, but its activation energy was 44% (0.21 eV) too high, which misses our bar of 25%. In amorphous InGaZnO₄, HSE06's diffusivity (a geometric mean of eight cells) was off from four measured ones by a factor of 12 (from the logarithms' root mean square), within the bar of 30, being about 12 times too low at 100 °C and 19 times too high at 400. Its activation energy was 54% (0.44 eV) over the slope through those four, which misses the bar of 25%, and the other methods' were 46 to 68% over. The search was widened after the first comparison, in which HSE06 had a factor of 14 and 61%. The four are from one study, by way of a later paper's figure, of films rich in H whose ratio we took to be 1:1:1, and don't lie on one line: deuterium's slope up to 200 °C is 0.89 eV, and H's from 300 °C is 1.29. In crystalline ZnO, where we set no bar as measured slopes disagree, HSE06's diffusivity at 300 °C was about 85 times two measured ones, which traps may lower. Models of films' anneals and transistors' drift that were built on like calculations have missed their tests against measurements.", "cell": {"atoms": "In60 Ga6 Zn6 O105", "side_Å": 13.43, "film's_density_g/cm³": 6.57}, "site": "cell 7, site 116, an O that was chosen at random, apart from its cell's others", "charges": [{"charge": "+1", "start": {"hydrogen_is": "a hydroxyl", "hydrogen": [{"nearest_O_Å": 0.99, "next_O_Å": 1.79, "between_those_O_Å": 2.77, "nearest_O's_metals": "Zn at 2.00 Å (5 O), In at 2.24 Å (6 O), In at 2.32 Å (6 O)", "Bader_charge_e": 0.62}]}, "search": "28 relaxations at neighbouring places, 49 NEBs and 48 saddles", "hops": [{"hop": "the proton moves to another O", "saddles_on_the_way": 2, "H_moves_Å": [2.18], "film's_change": {"furthest_move": "O by 0.82 Å", "move_over_0.5_Å": "1 O", "bonds_broken": "3 In–O", "bonds_made": "3 In–O"}, "saddle": {"its_unstable_mode_moves_most": "H", "hydrogen": [{"nearest_O_Å": 1.203, "next_O_Å": 1.25, "between_those_O_Å": 2.45, "nearest_O's_metals": "In at 2.13 Å (6 O), In at 2.20 Å (6 O), In at 2.32 Å (6 O)", "Bader_charge_e": 0.6}], "atoms_within_3.5_Å_of_the_moving_H_xyz": "H 0.00 0.00 0.00; O 0.43 -0.94 -0.61; O -0.26 1.00 0.71; In 1.56 0.38 1.70; O 2.19 1.21 -0.31; Zn -1.46 0.42 2.14; In 1.57 0.07 -2.10; O -1.72 -1.43 1.41; In -1.38 -2.18 -0.68; In 0.63 2.73 -0.47; O 0.20 1.72 -2.31; O -2.44 -0.81 -1.83; In -1.80 1.07 -2.41; In 1.96 -2.59 -0.05; O 0.31 -0.62 3.24; O 2.86 -1.14 1.23; O 0.00 -3.46 0.31", "imaginary_wavenumber_cm⁻¹": 862}, "end": {"hydrogen_is": "a hydroxyl", "hydrogen": [{"nearest_O_Å": 0.982, "next_O_Å": 1.94, "between_those_O_Å": 2.87, "nearest_O's_metals": "In at 2.18 Å (6 O), In at 2.24 Å (6 O), In at 2.57 Å (6 O)", "Bader_charge_e": 0.58}]}, "end_over_the_start_eV": {"r²SCAN": 0.61, "HSE06": 0.63, "DD-PBE0": 0.63, "HISS": 0.65}, "barrier_eV": {"r²SCAN": 0.77, "HSE06": 0.79, "DD-PBE0": 0.8, "HISS": 0.89}, "barrier's_range_across_methods": {"eV": 0.12, "percent_of_their_mean": 14}, "zero-point_change_eV": -0.12, "rates": {"100 °C": {"prefactor_THz": 2800.0, "log10_of_the_rate_per_second": {"r²SCAN": 5.0, "HSE06": 4.7, "DD-PBE0": 4.6, "HISS": 3.5}, "range_in_decades": 1.6, "H's_rate_over_D's": 3.1}, "250 °C": {"prefactor_THz": 1100.0, "log10_of_the_rate_per_second": {"r²SCAN": 7.6, "HSE06": 7.4, "DD-PBE0": 7.3, "HISS": 6.5}, "range_in_decades": 1.1, "H's_rate_over_D's": 2.4}, "400 °C": {"prefactor_THz": 630.0, "log10_of_the_rate_per_second": {"r²SCAN": 9.0, "HSE06": 8.9, "DD-PBE0": 8.8, "HISS": 8.2}, "range_in_decades": 0.9, "H's_rate_over_D's": 2.0}}, "notes": ["At the saddle, relaxing in HSE06 led to another structure, with a move of 0.5 Å, so that has no value."]}, {"hop": "the proton moves to another O", "saddles_on_the_way": 3, "at_the_highest": "H turns on its O", "H_moves_Å": [2.71], "film's_change": {"furthest_move": "O by 0.72 Å", "move_over_0.5_Å": "3 O and 1 In", "bonds_broken": "4 In–O", "bonds_made": "3 In–O"}, "saddle": {"its_unstable_mode_moves_most": "H", "hydrogen": [{"nearest_O_Å": 0.971, "next_O_Å": 2.18, "between_those_O_Å": 2.83, "nearest_O's_metals": "In at 2.12 Å (5 O), In at 2.39 Å (5 O), In at 2.44 Å (6 O)", "Bader_charge_e": 0.59}], "atoms_within_3.5_Å_of_the_moving_H_xyz": "H 0.00 0.00 0.00; O -0.39 0.86 -0.24; O 0.20 -1.65 -1.41; In 0.76 0.15 -2.22; In -1.70 1.21 1.39; O 2.07 0.65 1.49; Zn 0.98 -0.46 2.64; O -1.03 -0.35 2.70; O 0.81 -2.25 1.80; O -2.51 -2.01 0.40; In 1.30 -2.96 -0.23; In -0.75 2.95 -1.44; O 2.67 0.79 -1.92; In -1.24 -2.56 1.87", "imaginary_wavenumber_cm⁻¹": 509}, "end": {"hydrogen_is": "a hydroxyl", "hydrogen": [{"nearest_O_Å": 0.982, "next_O_Å": 1.99, "between_those_O_Å": 2.7, "nearest_O's_metals": "In at 2.14 Å (5 O), In at 2.35 Å (6 O), In at 2.39 Å (5 O)", "Bader_charge_e": 0.61}]}, "end_over_the_start_eV": {"r²SCAN": 0.69, "HSE06": 0.69, "DD-PBE0": 0.69, "HISS": 0.68}, "barrier_eV": {"r²SCAN": 0.91, "HSE06": 0.92, "DD-PBE0": 0.92, "HISS": 0.93}, "barrier's_range_across_methods": {"eV": 0.02, "percent_of_their_mean": 2}, "zero-point_change_eV": -0.03, "rates": {"100 °C": {"prefactor_THz": 150.0, "log10_of_the_rate_per_second": {"r²SCAN": 1.9, "HSE06": 1.8, "DD-PBE0": 1.7, "HISS": 1.7}, "range_in_decades": 0.2, "H's_rate_over_D's": 1.4}, "250 °C": {"prefactor_THz": 160.0, "log10_of_the_rate_per_second": {"r²SCAN": 5.4, "HSE06": 5.3, "DD-PBE0": 5.3, "HISS": 5.2}, "range_in_decades": 0.2, "H's_rate_over_D's": 1.3}, "400 °C": {"prefactor_THz": 160.0, "log10_of_the_rate_per_second": {"r²SCAN": 7.4, "HSE06": 7.3, "DD-PBE0": 7.3, "HISS": 7.3}, "range_in_decades": 0.1, "H's_rate_over_D's": 1.3}}}, {"hop": "the proton moves to another O", "saddles_on_the_way": 2, "H_moves_Å": [1.7], "film's_change": {"furthest_move": "O by 0.76 Å", "move_over_0.5_Å": "2 O and 2 In", "bonds_broken": "4 In–O", "bonds_made": "3 In–O"}, "saddle": {"its_unstable_mode_moves_most": "H", "hydrogen": [{"nearest_O_Å": 1.185, "next_O_Å": 1.32, "between_those_O_Å": 2.48, "nearest_O's_metals": "In at 2.11 Å (5 O), In at 2.14 Å (5 O), In at 2.28 Å (6 O)", "Bader_charge_e": 0.61}], "atoms_within_3.5_Å_of_the_moving_H_xyz": "H 0.00 0.00 0.00; O 0.19 0.14 -1.16; O 0.01 0.13 1.32; In 1.01 2.00 -0.58; O 1.15 -2.28 -0.06; O 2.60 0.22 -0.05; In 1.83 -0.96 1.66; In -1.68 -0.29 -2.09; O -2.57 0.73 -0.51; In 2.01 -1.15 -1.63; Zn -1.09 -0.87 2.55; O 0.71 2.89 1.24; O -1.99 -2.21 -1.45; O -1.23 -2.68 1.79; In -0.75 -3.36 -0.28; In 0.58 1.70 2.99", "imaginary_wavenumber_cm⁻¹": 984}, "end": {"hydrogen_is": "a hydroxyl", "hydrogen": [{"nearest_O_Å": 0.981, "next_O_Å": 2.11, "between_those_O_Å": 2.9, "nearest_O's_metals": "In at 2.17 Å (6 O), In at 2.30 Å (6 O), In at 2.36 Å (6 O)", "Bader_charge_e": 0.59}]}, "end_over_the_start_eV": {"r²SCAN": 0.74, "HSE06": 0.82, "DD-PBE0": 0.82, "HISS": 0.88}, "barrier_eV": {"r²SCAN": 0.99, "HSE06": 1.03, "DD-PBE0": 1.04, "HISS": 1.13}, "barrier's_range_across_methods": {"eV": 0.14, "percent_of_their_mean": 13}, "zero-point_change_eV": -0.13, "rates": {"100 °C": {"prefactor_THz": 5300.0, "log10_of_the_rate_per_second": {"r²SCAN": 2.4, "HSE06": 1.8, "DD-PBE0": 1.7, "HISS": 0.5}, "range_in_decades": 1.9, "H's_rate_over_D's": 4.2}, "250 °C": {"prefactor_THz": 1600.0, "log10_of_the_rate_per_second": {"r²SCAN": 5.7, "HSE06": 5.3, "DD-PBE0": 5.2, "HISS": 4.3}, "range_in_decades": 1.3, "H's_rate_over_D's": 2.8}, "400 °C": {"prefactor_THz": 920.0, "log10_of_the_rate_per_second": {"r²SCAN": 7.5, "HSE06": 7.2, "DD-PBE0": 7.2, "HISS": 6.5}, "range_in_decades": 1.0, "H's_rate_over_D's": 2.2}}, "notes": ["At the end, relaxing in HSE06 led to another structure, with a move of 0.7 Å, so that has no value."]}], "notes": ["At the start, relaxing in HSE06 led to another structure, with a move of 0.5 Å, so that has no value."]}, {"charge": "−1", "start": {"hydrogen_is": "H on metal", "hydrogen": [{"nearest_O_Å": 2.678, "its_metals": "In at 1.76 Å (5 O)", "Bader_charge_e": -0.39}]}, "search": "22 relaxations at neighbouring places, 19 NEBs and 24 saddles", "ionising": "It can give electrons to the conduction band, as it becomes a hydroxyl. In r²SCAN the lowest such way found has its top 0.97 eV over the start. That is only an upper bound, and has no rate, since the band lies well over its true edge at this k-point. That way is lower than any hop that was found at this charge, so in r²SCAN it would probably ionise first.", "hops": [{"hop": "H moves among the metals", "saddles_on_the_way": 1, "H_moves_Å": [2.36], "film's_change": {"furthest_move": "O by 0.88 Å", "move_over_0.5_Å": "2 O", "bonds_broken": "1 In–O and 1 Ga–O", "bonds_made": "2 In–O"}, "saddle": {"its_unstable_mode_moves_most": "H", "hydrogen": [{"nearest_O_Å": 2.518, "its_metals": "In at 2.03 Å (5 O)", "Bader_charge_e": -0.47}], "atoms_within_3.5_Å_of_the_moving_H_xyz": "H 0.00 0.00 0.00; In 0.42 1.64 1.12; In -0.33 -1.78 -1.71; O -1.76 -1.80 0.04; Ga -0.81 1.68 -1.71; O 0.98 2.04 -1.19; O 2.18 0.55 1.27; O -2.15 1.51 -0.49; In -2.62 -0.04 1.04; O -0.77 0.13 -2.72; O -1.36 1.07 2.41; O 0.08 -1.88 2.37; Ga -0.74 -2.93 1.12; In 1.96 -0.95 2.69", "imaginary_wavenumber_cm⁻¹": 287}, "end": {"hydrogen_is": "H on metal", "hydrogen": [{"nearest_O_Å": 2.506, "its_metals": "In at 1.83 Å (5 O), In at 2.24 Å (6 O)", "Bader_charge_e": -0.44}]}, "end_over_the_start_eV": {"r²SCAN": 0.94, "HSE06": 0.94, "DD-PBE0": 0.94, "HISS": 0.97}, "barrier_eV": {"r²SCAN": 1.12, "HSE06": 1.2, "DD-PBE0": 1.2, "HISS": 1.32}, "barrier's_range_across_methods": {"eV": 0.2, "percent_of_their_mean": 17}, "zero-point_change_eV": -0.06, "rates": {"100 °C": {"prefactor_THz": 33.0, "log10_of_the_rate_per_second": {"r²SCAN": -1.6, "HSE06": -2.7, "DD-PBE0": -2.7, "HISS": -4.4}, "range_in_decades": 2.8, "H's_rate_over_D's": 1.6}, "250 °C": {"prefactor_THz": 23.0, "log10_of_the_rate_per_second": {"r²SCAN": 2.6, "HSE06": 1.8, "DD-PBE0": 1.8, "HISS": 0.6}, "range_in_decades": 2.0, "H's_rate_over_D's": 1.4}, "400 °C": {"prefactor_THz": 20.0, "log10_of_the_rate_per_second": {"r²SCAN": 4.9, "HSE06": 4.3, "DD-PBE0": 4.3, "HISS": 3.4}, "range_in_decades": 1.5, "H's_rate_over_D's": 1.3}}, "notes": ["At the end, relaxing in HSE06 led to another structure, with a move of 0.6 Å, so that has no value."]}, {"hop": "from H on metal to a hydroxyl", "saddles_on_the_way": 1, "H_moves_Å": [2.34], "film's_change": {"furthest_move": "O by 0.46 Å", "bonds_broken": "2 In–O"}, "saddle": {"its_unstable_mode_moves_most": "H", "hydrogen": [{"nearest_O_Å": 1.502, "its_metals": "In at 1.75 Å (3 O)", "Bader_charge_e": 0.01}], "atoms_within_3.5_Å_of_the_moving_H_xyz": "H 0.00 0.00 0.00; O -1.21 -0.50 0.74; In 0.67 -0.38 -1.58; Ga -0.08 -1.72 1.60; O 0.83 -2.46 0.19; Zn -2.51 -0.88 -0.67; O -0.87 2.64 0.27; In -2.05 1.30 1.56; O -1.47 -0.90 -2.33; O 0.04 1.55 -2.53; O 0.73 -0.63 2.84; Ga -0.30 3.01 -1.45; O -3.37 0.84 -0.08", "imaginary_wavenumber_cm⁻¹": 914}, "end": {"hydrogen_is": "a hydroxyl", "hydrogen": [{"nearest_O_Å": 0.989, "next_O_Å": 2.61, "between_those_O_Å": 3.08, "nearest_O's_metals": "Ga at 1.94 Å (4 O), Zn at 2.07 Å (4 O), In at 2.25 Å (6 O)", "Bader_charge_e": 0.5}], "trapped_electrons": {"of_the_highest_filled_level": "In with 3 O has 29% (and gains 0.90 e)"}}, "end_over_the_start_eV": {"r²SCAN": 0.56, "HSE06": 0.53, "DD-PBE0": 0.55, "HISS": 0.75}, "barrier_eV": {"r²SCAN": 1.22, "HSE06": 1.27, "DD-PBE0": 1.29, "HISS": 1.47}, "barrier's_range_across_methods": {"eV": 0.24, "percent_of_their_mean": 18}, "zero-point_change_eV": -0.04, "rates": {"100 °C": {"prefactor_THz": 90.0, "log10_of_the_rate_per_second": {"HSE06": -3.2, "DD-PBE0": -3.4, "HISS": -5.8}, "range_in_decades": 2.6, "H's_rate_over_D's": 1.9}, "250 °C": {"prefactor_THz": 59.0, "log10_of_the_rate_per_second": {"HSE06": 1.5, "DD-PBE0": 1.4, "HISS": -0.3}, "range_in_decades": 1.9, "H's_rate_over_D's": 1.6}, "400 °C": {"prefactor_THz": 50.0, "log10_of_the_rate_per_second": {"HSE06": 4.2, "DD-PBE0": 4.1, "HISS": 2.7}, "range_in_decades": 1.5, "H's_rate_over_D's": 1.5}}, "notes": ["At the saddle, in r²SCAN, the highest filled level lies over the conduction edge or within 0.3 eV of it, so in a larger cell the band may take its electrons.", "At the end, in r²SCAN and HSE06, the highest filled level lies over the conduction edge or within 0.3 eV of it, so in a larger cell the band may take its electrons."]}], "notes": ["At the start, relaxing in HSE06 led to another structure, with a move of 0.6 Å, so that has no value."]}], "note_on_the_runs": "A run of rough relaxations has up to four, with the time of all and the steps of the longest.", "run_times": ["rough r²SCAN relaxations of a search, in our DFT code, 15 runs (178 atoms): 53 to 479 s each on 8 vCPUs (AMD EPYC).", "rough r²SCAN bands, with their saddles and descents, in our DFT code, 68 runs (178 atoms): 95 to 3,773 s each on 8 vCPUs (AMD EPYC, Intel Xeon).", "r²SCAN saddle search and single point, in our DFT code, 6 runs (178 atoms): 254 to 1,133 s each on 8 vCPUs (AMD EPYC, Intel Xeon).", "single points in HSE06, DD-PBE0, HISS, with the search for lower states, in our DFT code, 3 runs (178 atoms): 1,579 to 2,211 s each on 16 vCPUs (Intel Xeon).", "HSE06 saddle search and single point, in our DFT code, 2 runs (178 atoms): 3,612 to 6,974 s each on 16 vCPUs (Intel Xeon).", "r²SCAN relaxation and single point, in our DFT code, 5 runs (178 atoms): 402 to 1,043 s each on 8 vCPUs (Intel Xeon).", "single points in HSE06, DD-PBE0, HISS, with the search for lower states, in our DFT code, 7 runs (178 atoms): 42 to 130 s each on one H100.", "HSE06 relaxation and single point, in our DFT code, 4 runs (178 atoms): 29 to 35 s each on one H100.", "the whole cell's rough r²SCAN force constants, by finite differences, in our DFT code, 7 runs (178 atoms): 221 to 299 s each on one H100.", "HSE06 saddle search and single point, in our DFT code, 3 runs (178 atoms): 53 to 97 s each on one H100.", "HSE06 relaxation and single point, in our DFT code (178 atoms): 1,527 s on 16 vCPUs (Intel Xeon)."]}